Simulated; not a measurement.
{"defect": "interstitial H", "place": "0.2 Å into the β-Ga₂O₃ from interface 1, β-Ga₂O₃(-201) under amorphous Al₂O₃", "stack": "amorphous Al₂O₃ on β-Ga₂O₃(-201)", "series": ["interstitial H in a stack of amorphous Al₂O₃ on β-Ga₂O₃(-201), by its depth at interface 1, β-Ga₂O₃(-201) under amorphous Al₂O₃"], "model": "The clean cell has 270 atoms and is 10.6 × 10.6 Å in the plane. It repeats 14 Å of β-Ga₂O₃ and 11 Å of amorphous Al₂O₃, with no vacuum. The periodic stack has 14 Å of β-Ga₂O₃(-201), at its own lattice, and 11 Å of amorphous Al₂O₃, with two abrupt interfaces and no hydrogen. The glass was melted and quenched between the crystal's faces, with springs to keep the crystal whole, on the learned potential NEP89, and then annealed on the learned potential PET-MAD, while a restraint kept the layers from polarising along the normal. This one was chosen from 8 that r²SCAN relaxed, by their energies, gaps, built-in fields and odd coordinations. r²SCAN aged it by keeping whichever of 350 local disturbances lowered it, and relaxed its atoms and its period. It keeps a mean in-plane tension of 4 GPa, the interfaces' own included. It is one model of many possible local structures. The Al₂O₃ has partly ordered, following the crystal, with its O in five planes, so it is no true glass, though its band edges are taken as the glass's.", "method": "Plane-wave PAW DFT in our DFT code, with waves that fade out about a cutoff of 510 eV and end at 561, the one k-point (¼, ¼, ¼) and 0.01 eV of Gaussian smearing. The meta-GGA r²SCAN and the screened hybrid HSE06 each relaxed all the atoms, at a fixed lattice. The learned potential PET-MAD, which knows no charge, relaxed 70 starts near this site and proposed 31 forms. Rough neutral single points, and then the relaxed states' orbitals, suggested which charges could be stable with the Fermi level between about 0.0 and 5.8 eV on HSE06's scale below. No charge past ±4 was tried, nor past ±2 in a cell that differs from the clean one only by an O atom or an added H. r²SCAN relaxed the likeliest forms, and some that were built by rule, with the charge +1, 0 or −1. In each charge that it held, it also relaxed any new form among the lowest two that another learned potential found from those forms and 32 or more distortions. That search had two rounds, whose starts and forms are counted together, repeats included. The second had more and other distortions, and handed up to twice as many forms to r²SCAN. HSE06 relaxed the lowest of them and further starts, with the charge +1, 0 or −1. Each charge's lowest state was then solved again, in every functional, with a free spin and a search for lower electronic states. A charge counts only if it stays at the defect. Its periodic images are removed by this study's own solution of Komsa and Pasquarello's model, with a Gaussian charge and a fitted dipole between layers of calculated permittivity, lined up at the far atoms. As a check, HSE06 relaxed each state again in a cell of twice the area, without that search. A layer's band edges are calculated apart, in the same functional on a k-mesh, and lined up by the potential at its inner atoms. They are the bulk material's, and lack a thin layer's confinement, though a monolayer's are those of the lone sheet. A crystal's have r²SCAN's shift from spin–orbit coupling, which nothing else has, and a glass's lie in the tails of its bands. No energy has vibrations or temperature.", "known_errors": "Against 10 measured levels of dangling bonds at Si and SiC under SiO₂, HSE06 was 0.58 eV off on average (28% of the gap). That failed our check, as it did no better between like cases than predicting no change. On Si its +1/0 levels were on average 0.31 eV too low (28%), and its 0/−1 levels 0.13 eV too high (12%). On SiC those of a C adatom over a second-layer C, which may not be the measured centre, were 2.01 eV too high (62%). Against 46 measured levels of main-group defects in bulk crystals, placed in the middle of such stacks' channels, HSE06 gave a value for 43, and was 0.13 eV off on average (7% of the gap). That missed our marks, but beat predicting no change between like cases. Against 24 measured levels of transition metals placed likewise, HSE06 was 0.18 eV off on average (13% of the gap). That passed our check. Against 9 measured levels in insulators, which are less surely assigned, HSE06 gave a value for 7, and was 0.54 eV off on average (8% of the insulator's calculated gap), mostly too low. That missed our marks, but beat predicting no change between like cases. Against 36 measured valence offsets at insulators, HSE06 was 0.73 eV off on average (36% of their size), mostly too low. That missed our marks, but beat predicting no change between like cases. HSE06's isotropic hyperfine couplings were a median of 22% from 9 measured ones. That missed our marks, but beat predicting no change between like cases. This stack's HSE06 barrier for holes from β-Ga₂O₃ into amorphous Al₂O₃, as a mean over its interfaces, is 0.77 eV (14% of the latter layer's calculated gap) under the median of 3 laboratories' measurements, which span 0.8 eV. A 4×4 k-mesh moved r²SCAN's formation energies of seven defects by up to 0.03 eV (about 1%) in a stack on Si that is 12 Å wide, and a Si vacancy's by 0.18 eV (about 5%) in one of 11 Å. The search for forms had one round unless the method says two, and it can miss a lower one, above all in a glass. After one round, a harder search put some charge over 0.1 eV lower in r²SCAN in 18 of 70 random defects, by 0.55 eV on average (19% of those formation energies) and up to 1.3. After two, a third round did so in 8 of 50 others, by 0.47 eV on average (23% of those formation energies) and up to 1.0. A state with fewer than two unpaired electrons had our DFT code's light search for lower electronic states, and its standard one lowered none of 180 such states. In 139 defects, VASP's r²SCAN levels on the same structures differed by 0.02 eV on average (0.8% of the first layer's HSE06 gap).", "notes": ["In HSE06 the valence band of amorphous Al₂O₃ reaches into the gap of β-Ga₂O₃, to 0.68 eV, so a level or a Fermi level under that lies in that band.", "At a level outside the gap of β-Ga₂O₃, one of the two charges would in time give its carrier to those bands. It stays at the defect here, since this thin cell's gap is wider or its own atoms hold it."], "conventions": "Edges, levels and orbitals count from each functional's own valence edge of β-Ga₂O₃, where that layer comes nearest to the defect. A formation energy has the Fermi level there, and exchanges atoms with H₂ molecules. Atoms keep their numbers in the clean stack. The near atoms' places count from the defect's centre, with z across the layers. Each is at its periodic image nearest that, so a bond may cross the cell's edge. An IAO charge is an atom's charge in our DFT code's intrinsic atomic orbitals. A distortion includes any shift of whole layers against each other, which so small a cell can exaggerate.", "band_edges_eV": {"HSE06": {"β-Ga₂O₃": {"valence": 0.0, "conduction": 4.19}, "amorphous Al₂O₃": {"valence": 0.68, "conduction": 6.12}}, "HISS": {"β-Ga₂O₃": {"valence": 0.0, "conduction": 5.35}, "amorphous Al₂O₃": {"valence": 0.74, "conduction": 7.25}}, "TASK": {"β-Ga₂O₃": {"valence": 0.0, "conduction": 4.22}, "amorphous Al₂O₃": {"valence": 0.73, "conduction": 6.85}}, "r²SCAN": {"β-Ga₂O₃": {"valence": 0.0, "conduction": 3.02}, "amorphous Al₂O₃": {"valence": 0.67, "conduction": 5.05}}, "G₀W₀ from HSE06, in the bulk crystal, on HSE06's scale, with no like correction to the defect's levels": {"known_error": "G₀W₀'s edges aren't shown to be better than the hybrids'. It has no vertex terms or vibrations, its gap of Si is 1.41 eV, or 26% over the 1.12 measured at room temperature, and a start from r²SCAN made seven crystals' gaps 6 to 15% narrower.", "β-Ga₂O₃": {"valence": -1.09, "conduction": 4.38}}}, "lowest held charges as the Fermi level rises through the gap of β-Ga₂O₃": {"HSE06": ["+1"], "HISS": ["+1", "−1"], "TASK": ["+1", "−1"], "r²SCAN": ["+1"]}, "charge_transition_levels": [{"charges": "+1/0", "eV": {"HSE06": 5.9, "HISS": 6.78, "TASK": 5.31, "r²SCAN": 4.87}, "against β-Ga₂O₃": {"over the conduction edge": ["HSE06", "HISS", "TASK", "r²SCAN"]}, "in_HSE06": {"both_charges_can_be_the_lowest": false, "mass_weighted_distortion_angstrom_root_u": 4.5, "note": "The two charges differ in their bonds, so the distortion and any relaxation energy include that rebonding, which may have a barrier.", "from the edges of β-Ga₂O₃, eV": {"over_valence": 5.9, "under_conduction": -1.71}, "from the edges of amorphous Al₂O₃, eV": {"over_valence": 5.22, "under_conduction": 0.22}, "at the fixed atoms of charge 0": {"vertical_level_eV": 1.66, "relaxation_energy_eV": 4.24}, "eV in a cell of twice the area": 5.91}}, {"charges": "+1/−1", "eV": {"HSE06": 4.34, "HISS": 5.08, "TASK": 3.68, "r²SCAN": 3.43}, "against β-Ga₂O₃": {"over the conduction edge": ["HSE06", "r²SCAN"], "in the gap": ["HISS", "TASK"]}, "in_HSE06": {"both_charges_can_be_the_lowest": true, "mass_weighted_distortion_angstrom_root_u": 5.4, "note": "The two charges differ in their bonds, so the distortion and any relaxation energy include that rebonding, which may have a barrier.", "from the edges of β-Ga₂O₃, eV": {"over_valence": 4.34, "under_conduction": -0.14}, "from the edges of amorphous Al₂O₃, eV": {"over_valence": 3.65, "under_conduction": 1.78}, "eV in a cell of twice the area": 4.34}}, {"charges": "0/−1", "eV": {"HSE06": 2.77, "HISS": 3.38, "TASK": 2.04, "r²SCAN": 1.99}, "against β-Ga₂O₃": {"in the gap": ["HSE06", "HISS", "TASK", "r²SCAN"]}, "in_HSE06": {"both_charges_can_be_the_lowest": false, "mass_weighted_distortion_angstrom_root_u": 2.8, "note": "The two charges differ in their bonds, so the distortion and any relaxation energy include that rebonding, which may have a barrier.", "from the edges of β-Ga₂O₃, eV": {"over_valence": 2.77, "under_conduction": 1.42}, "from the edges of amorphous Al₂O₃, eV": {"over_valence": 2.09, "under_conduction": 3.35}, "at the fixed atoms of charge −1": {"vertical_level_eV": 0.82, "relaxation_energy_eV": 1.95}, "eV in a cell of twice the area": 2.76}}], "U = E(q+1) + E(q−1) − 2E(q), in eV, by q": {"0": {"HSE06": -3.13, "HISS": -3.4, "TASK": -3.27, "r²SCAN": -2.87}}, "charge_states": [{"charge": "+1", "formation_energy_eV": {"HSE06": -3.18, "HISS": -3.94, "r²SCAN": -2.23}, "in_HSE06": {"net_spin_moment_mu_B": 0, "atoms": [{"atom": "H271", "bonds_angstrom": {"O221": 0.98}, "iao_charge": 0.39}, {"atom": "Al193", "bonds_angstrom": {"O261": 1.835, "O246": 1.85, "O232": 1.9, "O264": 1.917, "O266": 2.072}, "iao_charge": 1.31, "iao_charge_in_the_clean_stack": 1.28}, {"atom": "O221", "bonds_angstrom": {"H271": 0.98, "Al161": 1.835, "Al165": 1.853}, "bond_angles_degrees": [101.8, 119.6, 122.8], "iao_charge": -0.76, "iao_charge_in_the_clean_stack": -0.89}], "new_bonds_angstrom": {"O221–H271": 0.98}, "broken_bonds_angstrom": {"Al193–O221": 2.69}, "largest_move_of_a_host_atom_angstrom": {"within 5 Å": 0.38, "beyond": 0.1}, "included_correction_for_periodic_images_eV": 0.1, "near_atoms_angstrom": {"O131": [-0.7, 0.67, -1.09], "O221": [0.99, 1.11, 1.25], "H271": [0.99, 1.74, 0.5], "O201": [-1.35, -0.91, 1.39], "Al153": [-0.11, -2.05, 0.72], "Al165": [-0.6, 0.6, 2.04], "O121": [-0.08, -2.11, -1.06], "O125": [2.13, -0.03, -1.05], "Al161": [2.27, -0.09, 0.72], "O253": [1.56, -1.6, 1.27], "Ga52": [0.86, 1.21, -2.12], "Ga53": [-1.32, -0.88, -2.08], "Ga58": [-1.87, 1.89, -0.36], "O209": [-1.6, 1.98, 1.5], "O111": [0.46, -0.52, -3.12], "O136": [1.45, 2.71, -1.0], "Ga46": [1.66, -1.77, -2.16], "O266": [0.28, 4.11, 1.51], "O232": [-0.22, 2.76, 3.59], "Al193": [1.5, 3.18, 2.9], "O264": [2.97, 3.38, 1.69], "O246": [2.29, 1.86, 3.93], "O261": [1.66, 4.89, 3.55]}}, "change of HSE06's formation energy in a cell of twice the area, eV": -0.01, "higher_forms_without_the_electronic_search": {"HSE06": [{"eV_higher": 0.12, "net_spin_moment_mu_B": 0, "new_bonds_angstrom": {"O136–H271": 0.98}}], "r²SCAN": [{"eV_higher": 0.1, "net_spin_moment_mu_B": 0, "new_bonds_angstrom": {"O136–H271": 0.98}}, {"eV_higher": 0.28, "net_spin_moment_mu_B": 0, "new_bonds_angstrom": {"O131–H271": 0.97}}, {"eV_higher": 0.31, "net_spin_moment_mu_B": 0, "new_bonds_angstrom": {"O264–H271": 0.98}}]}}, {"charge": "0", "formation_energy_eV": {"HSE06": 2.72, "HISS": 2.84, "r²SCAN": 2.63}, "in_HSE06": {"net_spin_moment_mu_B": 1, "atoms": [{"atom": "H271", "bonds_angstrom": {}, "iao_charge": 0.05}], "largest_move_of_a_host_atom_angstrom": {"within 5 Å": 0.09, "beyond": 0.02}, "hirshfeld_spins": {"H271": 0.3, "O131": 0.21, "Al153": 0.08, "O201": 0.06}, "hyperfine_couplings_MHz": [{"atom": "H271", "isotope": "H-1", "isotropic": 843.2, "principal_values": [835.5, 837.7, 856.3]}, {"atom": "O131", "isotope": "O-17", "isotropic": -171.0, "principal_values": [-239.1, -137.1, -136.9]}, {"atom": "O201", "isotope": "O-17", "isotropic": -58.3, "principal_values": [-76.7, -49.1, -49.0]}, {"atom": "O221", "isotope": "O-17", "isotropic": -41.2, "principal_values": [-59.6, -32.0, -31.9]}], "localised_orbitals": [{"eV": 2.35, "spin": "up", "filling": 1.0, "share_on_the_near_atoms": 0.91, "largest_shares": {"H271": 0.4, "O131": 0.21, "O221": 0.07, "O201": 0.06}}, {"eV": 5.31, "spin": "down", "filling": 0.0, "share_on_the_near_atoms": 0.54, "largest_shares": {"H271": 0.24, "O131": 0.1}}], "included_correction_for_periodic_images_eV": 0.0, "near_atoms_angstrom": {"H271": [0.0, 0.0, 0.0], "O131": [-0.72, 0.69, -1.11], "Al153": [-0.13, -1.96, 0.75], "Al161": [2.08, 0.09, 0.82], "O201": [-1.42, -0.9, 1.49], "Al165": [-0.57, 0.65, 2.12], "O221": [1.03, 1.32, 1.6], "O125": [2.11, 0.03, -1.02], "O121": [-0.1, -2.11, -1.06], "O253": [1.55, -1.55, 1.33], "Ga52": [0.91, 1.24, -2.12], "Ga53": [-1.33, -0.9, -2.12], "Ga58": [-1.89, 1.91, -0.3], "O209": [-1.66, 1.97, 1.53], "O111": [0.45, -0.5, -3.11], "Ga46": [1.65, -1.75, -2.13], "O136": [1.5, 2.78, -1.13]}}, "change of HSE06's formation energy in a cell of twice the area, eV": 0.0, "higher_forms_without_the_electronic_search": {"r²SCAN": [{"eV_higher": 0.05, "net_spin_moment_mu_B": 1}]}}, {"charge": "−1", "formation_energy_eV": {"HSE06": 5.49, "HISS": 6.22, "r²SCAN": 4.63}, "in_HSE06": {"net_spin_moment_mu_B": 0, "atoms": [{"atom": "H271", "bonds_angstrom": {"Al153": 1.749, "Al165": 1.774, "Al161": 1.826}, "bond_angles_degrees": [100.1, 101.5, 107.4], "iao_charge": -0.28}], "new_bonds_angstrom": {"Al153–H271": 1.75, "Al161–H271": 1.83, "Al165–H271": 1.77}, "largest_move_of_a_host_atom_angstrom": {"within 5 Å": 0.29, "beyond": 0.1}, "localised_orbitals": [{"eV": 1.41, "spin": "both", "filling": 1.0, "share_on_the_near_atoms": 0.85, "largest_shares": {"H271": 0.35, "O221": 0.14, "O201": 0.09, "O253": 0.09}}], "included_correction_for_periodic_images_eV": 0.09, "near_atoms_angstrom": {"H271": [0.24, -0.22, 0.48], "O131": [-0.79, 0.75, -1.25], "Al165": [-0.49, 0.53, 1.91], "Al153": [-0.11, -1.91, 0.76], "Al161": [2.01, 0.05, 0.85], "O125": [2.1, 0.01, -1.03], "O201": [-1.53, -0.99, 1.48], "O121": [-0.1, -2.11, -1.07], "O221": [1.11, 1.4, 1.65], "Ga52": [0.87, 1.23, -2.09], "Ga53": [-1.33, -0.87, -2.1], "Ga58": [-1.88, 1.9, -0.35], "O253": [1.64, -1.67, 1.38], "O209": [-1.59, 1.94, 1.47], "Ga46": [1.64, -1.74, -2.12], "O111": [0.46, -0.51, -3.13], "O136": [1.49, 2.78, -1.14]}}, "change of HSE06's formation energy in a cell of twice the area, eV": -0.01, "higher_forms_without_the_electronic_search": {"r²SCAN": [{"eV_higher": 0.42, "net_spin_moment_mu_B": 0, "new_bonds_angstrom": {"Ga56–H271": 1.68, "Ga57–H271": 1.68}}, {"eV_higher": 0.54, "net_spin_moment_mu_B": 0, "new_bonds_angstrom": {"Ga57–H271": 1.66, "Ga58–H271": 1.69}}, {"eV_higher": 0.77, "net_spin_moment_mu_B": 0, "new_bonds_angstrom": {"Al180–H271": 1.7, "Al182–H271": 1.63}}, {"eV_higher": 0.95, "net_spin_moment_mu_B": 0, "new_bonds_angstrom": {"Ga58–H271": 1.75, "Al165–H271": 1.71}}]}}], "agreement_of_the_functionals": {"formation_energies_of_one_sign": "3 of 3"}, "run_times": ["r²SCAN relaxation in our DFT code (270 atoms): 60 s on 16 vCPUs (AMD EPYC).", "search of the defect's forms with the learned potential PET-MAD, 2 runs (271 atoms): 440 to 482 s each on 16 vCPUs (AMD EPYC).", "r²SCAN single point with a search for lower states in our DFT code (270 atoms): 108 s on 16 vCPUs (AMD EPYC).", "r²SCAN rough single points on the proposed forms in our DFT code, 6 runs (271 atoms): 86 to 157 s each on 16 vCPUs (AMD EPYC, AMD EPYC 9755, Intel Xeon 6975P-C).", "r²SCAN relaxation in our DFT code, 31 runs (271 atoms): 10 to 26 s each on one H100.", "relaxations with a learned potential, and not DFT, 6 runs (271 atoms): 10 to 20 s each on one shared H100.", "r²SCAN single point with a search for lower states in our DFT code, 5 runs (271 atoms): 11 to 19 s each on one H100.", "HSE06 relaxation in our DFT code (270 atoms): 278 s on 16 vCPUs (AMD EPYC).", "HSE06 single point with a search for lower states in our DFT code (270 atoms): 558 s on 32 vCPUs (AMD EPYC).", "HSE06 relaxation in our DFT code, 8 runs (271 to 541 atoms): 16 to 64 s each on one H100.", "HSE06 single point with a search for lower states in our DFT code, 5 runs (271 atoms): 40 to 74 s each on one H100.", "HISS single point with a search for lower states in our DFT code, 3 runs (271 atoms): 53 to 82 s each on one H100.", "HISS single point with a search for lower states in our DFT code (270 atoms): 734 s on 32 vCPUs (AMD EPYC).", "TASK single point with a search for lower states in our DFT code, 3 runs (271 atoms): 15 to 16 s each on one H100.", "TASK single point with a search for lower states in our DFT code (270 atoms): 107 s on 16 vCPUs (AMD EPYC)."]}